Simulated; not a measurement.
{"formula": "Ag2SnTe2S", "space_group": "Cmc2_1", "property": "orbital make-up of the electronic states", "method": {"name": "r²SCAN+rVV10, with Löwdin's projections of the states", "program": "our DFT code", "known_error": "In our tests on 61 crystals, our DFT code and VASP agreed within 0.05 eV on a centre and 1 point on a share nine times in ten, but another choice of orbitals often changes a share by 10 to 60% of itself, and typically moves a centre by 0.1 eV, or by 0.3 for an early metal's d and 0.7 for a metal's p."}, "notes": ["Our DFT code projects the states on free atoms' orbitals, made orthogonal by Löwdin's method, and our own script averages over energy, so counts and shares are approximate.", "A shell's centre is the mean energy of the middle 80% of its filled states, over all its element's atoms, and its marks are the means around their 10% and 90% points. Its count includes its share of the bonds, so a formally empty shell has one too.", "Energies are from the valence-band top, and states are counted down to −12 eV, or −17 for Sn 5s, Sn 5p, Te 5s, Te 5p and S 3p. A shell may have gaps between its marks, so its centre is a mean and needn't be a level. Weight in a distant band can pull a mark far out, and the centre too.", "The shares of the highest filled and the lowest empty state are means over any states that are degenerate with them. Those within 0.3 eV can differ, since a flatter band nearby can outweigh that state.", "The rest of the states lies in shells that aren't named, such as most elements' outer s, or in no orbital, as between the atoms. Most metals' empty p shells aren't projected on, so their neighbours' counts and shares take in part of that weight.", "These states are calculated without spin–orbit coupling, which would split Sn 5p and Te 5p, and could mix or swap the make-up of the band edges.", "The remaining notes are on the crystal's structure and ground state.", "The ground state's two gaps alone don't show whether spin–orbit coupling has inverted the bands.", "r²SCAN+rVV10 puts Cu's and Ag's filled d levels too high, so such a compound's gap is typically 0.6 to 1.1 eV too narrow, and can close."], "caution": "Some of these results are doubtful; see the notes after them.", "values": {"filled_shells": {"Ag 4d": {"electrons_per_atom": 9.9, "centre_eV": -3.88, "lower_mark_eV": -4.8, "upper_mark_eV": -2.2}, "Sn 5s": {"electrons_per_atom": 1.4, "centre_eV": -8.42, "lower_mark_eV": -13.1, "upper_mark_eV": -4.5}, "Sn 5p": {"electrons_per_atom": 2.1, "centre_eV": null, "lower_mark_eV": null, "upper_mark_eV": -1.7}, "Te 5s": {"electrons_per_atom": 1.8, "centre_eV": -11.24, "lower_mark_eV": -11.8, "upper_mark_eV": -6.6}, "Te 5p": {"electrons_per_atom": 4.5, "centre_eV": -2.58, "lower_mark_eV": -4.9, "upper_mark_eV": -0.5}, "S 3p": {"electrons_per_atom": 4.7, "centre_eV": -4.07, "lower_mark_eV": -6.6, "upper_mark_eV": -1.5}}, "shares_within_0.3_eV_of_the_valence_band_top_percent": {"Te 5p": 70, "Ag 4d": 18, "S 3p": 5, "Sn 5p": 2, "the rest": 4}, "shares_within_0.3_eV_of_the_conduction_band_bottom_percent": {"Te 5p": 37, "Sn 5s": 16, "S 3p": 9, "Te 5s": 6, "Sn 5p": 5, "Ag 4d": 4, "the rest": 24}, "shares_of_the_highest_filled_state_percent": {"Te 5p": 74, "Ag 4d": 18, "S 3p": 3, "Sn 5p": 1, "the rest": 3}, "shares_of_the_lowest_empty_state_percent": {"Te 5p": 35, "Sn 5s": 15, "Te 5s": 8, "S 3p": 4, "Sn 5p": 4, "Ag 4d": 3, "the rest": 31}}, "structure": {"cell": {"a": 13.343, "b": 7.507, "c": 7.085}, "sites": [["Ag", "8b", 0.1448, 0.1743, 0], ["Sn", "4a", 0, 0.3425, 0.4975], ["Te", "8b", 0.1694, 0.1762, 0.6142], ["S", "4a", 0, 0.3503, 0.1368]], "relaxed_in": "r²SCAN+rVV10", "starting_structure": "a calculated one from the Alexandria database"}, "ground_state": {"method": "r²SCAN+rVV10", "program": "our DFT code", "energy_above_hull_meV_per_atom": 72, "magnetic_order": "none"}, "notes_on_the_results": {"notes": ["Part of Sn 5p lies far down, among the s bands, which pull its lower mark down to −12.6 eV, and can pull its centre too, which comes out at −5.25 eV, so neither is given as a value.", "At the conduction-band bottom the band is so light that few k-points lie near it, so the shares within 0.3 eV of it may be off by 10 points."]}, "run_times": {"this_property": ["Our DFT code, r²SCAN+rVV10 single point with density of states (12 atoms, 100 k-points, 648-point k-mesh for the density of states): 66 s on 16 vCPUs (AMD EPYC)."]}}